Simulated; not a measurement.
{"material": "amorphous SiO₂/largely crystalline HfO₂ with an oxide layer of 50% Hg and 50% Lu", "family": "dipole layers between amorphous silica and largely crystalline hafnia", "design": {"dopant": "Lu", "codopant": "Hg", "share": 50}, "added_cations_1e14_per_cm2": {"Hg": 3.63, "Lu": 3.63}, "method": "Learned potentials made this structure. NEP89 quenched the two films, and PET-MAD relaxed them, and then, with every mass set to 25 u, melted the middle of the stack at 5000 K, held it at 3200 K for 4.5 ps, cooled it to 1400 K in 9 ps and then to 100 K, and relaxed it. r²SCAN at 500 eV (PAW, Γ point, dipole correction) then relaxed it for up to 12 steps, towards 0.12 eV/Å. Atoms tagged 0 stayed where the potentials put them, and those tagged 2 moved as one body. The undoped stacks' and crystalline oxides' values were calculated beforehand in the DFT code, with the same PAW files. A threshold shift is the vacuum step of a blank, which is the same stack with a layer of HfO₂, less this stack's.", "check_against_measurements": "This method missed its check: for six elements, differences between mean shifts were 0.32 V off, where 0.25 was allowed and predicting no change gives 0.44. That supports a large change's direction, and not its size. The other quantities are unchecked. No measured shift was compared for Hg. No measured shift was compared for Lu.", "limits": "There is no silicon channel, gate metal or fixed charge, and the layer was put at the interface by hand. The potentials have no explicit long-range electrostatics. PET-MAD's energies favour large dipoles more than r²SCAN's do, so it probably exaggerates differences between layers. The slab's free faces can set its gap. The melt's height is fixed by an assumed volume for each oxide, which the added thickness mostly repeats.", "note": "This is one small glass. Its step scatters from glass to glass by 0.6 to 1.2 V, depending on the layer, so only the mean of many is a prediction. A state's shares are as the DFT code divides it among the atoms, and another division would give other shares.", "zero_of_the_shifts": "The blank only adds HfO₂ to HfO₂, which should shift nothing, yet its vacuum step lies 0.26 ± 0.05 V from that of the stack with no layer, for an unknown cause. So the zero of these shifts is unsure by about that much, and those from the blank were mostly more negative than the measured ones.", "r2SCAN": {"vacuum_step_hafnia_less_silica_eV": -1.833, "slab_gap_eV": 1.436, "highest_filled_state_shares": {"O": 0.92, "Si": 0.07, "Hf": 0.0, "Hg": 0.0, "Lu": 0.0}, "lowest_empty_state_shares": {"O": 0.53, "Si": 0.02, "Hf": 0.02, "Hg": 0.4, "Lu": 0.04}, "threshold_shift_V": 0.207, "largest_force_left_eV_per_angstrom": 0.554, "dopants": {"Hg": {"effective_coordination_number": 3.11, "oxygen_bond_angstrom": 2.191, "share_of_its_oxygens_on_Si": 0.2, "share_of_its_oxygens_on_Hf": 0.7}, "Lu": {"effective_coordination_number": 5.18, "oxygen_bond_angstrom": 2.2, "share_of_its_oxygens_on_Si": 0.5, "share_of_its_oxygens_on_Hf": 0.55}}, "Si_O_Si_bridges": 41, "oxygens_on_one_Si": 14, "O_O_bonds": 0}, "structure_from_the_learned_potentials": {"cell_angstrom": [10.5, 10.5, 29.0], "elements": "O Si O O O O O O O O O O O Si Si Si O O Si Si O O O O Si Si O Si Si O Si O Si O O O O Si O Si Si O O O Si O O O O O Si O O O O O O O Si O Si O Si O O Si Si Si Si O O O O Hf O O O Hf O O O Hf O O Hf O O Hf Hf O O Hf O O O O Hf O O O O Hf Hf O Hf O Hf Hf O Hf O O O Hf O O Hf O O Hf O O O Hf Hf O Hf O O O O Hf Hf O O Hf O O O O O Hf O O Hg O Lu Lu O O Lu O O Hg O Lu O Hg O O Hg O", "tags": "100110001110111100110010000011100110110001111101011010011110000111001100121121222111221122211111122121222221211212221121221121112212211221112221111111111111111111", "positions_angstrom": [[7.528, 8.164, 12.506], [8.002, 7.991, 6.023], [7.133, 3.147, 7.394], [7.86, 6.491, 9.397], [2.482, 5.767, 11.019], [8.863, 3.274, 5.486], [6.727, 7.056, 5.636], [1.797, 2.548, 8.473], [9.359, 7.075, 14.336], [2.987, 4.552, 13.197], [3.755, 8.433, 10.437], [3.029, 1.208, 6.559], [8.059, 10.465, 11.275], [4.802, 0.641, 11.743], [10.245, 2.341, 11.904], [2.614, 6.031, 12.655], [7.755, 9.486, 5.361], [6.931, 1.698, 5.137], [5.161, 9.148, 16.295], [3.489, 8.671, 12.017], [6.109, 5.636, 7.769], [7.339, 0.576, 7.497], [0.327, 2.745, 10.422], [2.779, 5.827, 8.375], [5.842, 5.8, 6.182], [6.678, 1.872, 8.264], [9.803, 2.257, 7.942], [6.895, 0.259, 5.939], [4.798, 9.197, 9.475], [1.292, 6.566, 13.462], [0.341, 6.505, 14.796], [10.271, 7.116, 8.154], [10.006, 3.238, 6.623], [9.89, 9.1, 12.662], [5.428, 8.199, 15.025], [5.298, 10.439, 5.941], [5.064, 6.03, 10.063], [7.476, 1.453, 11.288], [10.113, 4.796, 7.069], [2.876, 5.554, 6.775], [8.895, 7.682, 8.812], [7.172, 2.015, 9.795], [8.636, 2.382, 11.973], [5.301, 10.491, 10.314], [8.6, 8.995, 11.617], [0.428, 0.914, 12.213], [8.03, 8.326, 7.608], [3.749, 3.849, 9.884], [1.516, 6.285, 6.19], [1.963, 9.188, 12.012], [0.787, 9.962, 12.734], [4.183, 9.732, 8.107], [6.132, 1.48, 12.214], [0.881, 2.665, 5.974], [4.234, 6.1, 6.051], [9.164, 8.467, 10.195], [3.667, 7.264, 12.808], [3.557, 9.403, 16.607], [3.57, 5.415, 9.762], [3.01, 3.944, 6.581], [10.464, 6.344, 6.73], [6.355, 4.455, 5.367], [4.367, 0.51, 7.144], [0.576, 3.364, 12.818], [0.474, 0.263, 9.352], [6.264, 6.559, 9.099], [2.219, 2.569, 6.893], [7.271, 3.165, 5.781], [0.435, 1.776, 9.021], [5.941, 8.155, 9.051], [9.401, 7.14, 5.724], [5.075, 1.674, 8.047], [0.5, 4.64, 19.8], [9.123, 10.062, 23.435], [7.527, 4.583, 20.002], [7.303, 7.276, 19.996], [5.622, 8.599, 22.042], [9.27, 5.624, 19.638], [2.122, 0.822, 21.855], [2.123, 3.347, 22.043], [7.373, 0.856, 23.811], [7.609, 8.399, 18.365], [9.118, 4.361, 17.942], [0.385, 5.031, 15.404], [7.372, 7.48, 22.331], [3.871, 6.107, 23.803], [7.982, 8.36, 16.128], [8.995, 0.634, 19.747], [2.123, 10.064, 23.436], [3.874, 8.914, 23.863], [9.121, 0.816, 21.852], [5.57, 0.956, 19.719], [7.402, 1.987, 20.223], [3.882, 7.289, 20.174], [4.048, 10.128, 19.585], [6.026, 10.483, 16.354], [0.352, 8.202, 18.071], [3.873, 0.856, 23.806], [2.123, 8.597, 22.044], [0.333, 1.493, 20.16], [5.623, 6.073, 21.85], [9.739, 9.113, 15.093], [3.872, 2.232, 22.336], [9.122, 3.342, 22.047], [5.623, 4.816, 23.432], [7.37, 3.666, 23.861], [3.871, 7.483, 22.333], [9.032, 1.533, 16.075], [7.372, 8.914, 23.858], [3.533, 8.502, 18.582], [2.311, 1.692, 17.892], [0.374, 3.663, 23.861], [3.503, 1.54, 11.741], [5.624, 10.065, 23.435], [9.124, 8.593, 22.043], [0.37, 6.104, 23.811], [7.178, 7.531, 14.398], [5.498, 8.232, 17.718], [9.126, 6.066, 21.85], [2.232, 0.887, 19.676], [2.117, 6.071, 21.853], [3.873, 3.666, 23.861], [8.633, 0.195, 14.724], [7.4, 3.314, 18.37], [0.372, 7.477, 22.337], [9.378, 9.322, 19.036], [2.053, 5.812, 19.797], [0.358, 2.065, 15.622], [0.373, 8.913, 23.863], [7.372, 6.107, 23.803], [6.314, 4.982, 17.787], [2.122, 4.815, 23.434], [7.371, 2.229, 22.337], [3.698, 4.784, 19.357], [3.829, 2.036, 20.291], [0.373, 2.228, 22.335], [5.622, 3.348, 22.041], [10.41, 9.996, 16.755], [2.11, 7.045, 18.153], [0.371, 7.246, 20.127], [5.625, 0.822, 21.854], [9.123, 4.814, 23.435], [0.37, 0.854, 23.807], [8.767, 1.605, 18.055], [5.296, 1.896, 15.624], [7.038, 10.078, 19.348], [5.66, 5.72, 19.681], [2.475, 3.235, 11.323], [4.482, 9.794, 12.642], [5.644, 2.233, 18.23], [1.626, 3.464, 14.646], [7.474, 2.807, 16.082], [1.74, 9.57, 18.782], [5.073, 4.836, 15.812], [1.041, 9.956, 14.332], [1.939, 0.478, 16.134], [9.181, 6.986, 18.088], [8.443, 5.136, 16.099], [3.16, 1.944, 15.119], [0.622, 7.644, 15.965], [3.548, 3.49, 17.576], [6.866, 5.632, 14.702]]}, "structure_after_r2SCAN": {"cell_angstrom": [10.5, 10.5, 29.0], "elements": "O Si O O O O O O O O O O O Si Si Si O O Si Si O O O O Si Si O Si Si O Si O Si O O O O Si O Si Si O O O Si O O O O O Si O O O O O O O Si O Si O Si O O Si Si Si Si O O O O Hf O O O Hf O O O Hf O O Hf O O Hf Hf O O Hf O O O O Hf O O O O Hf Hf O Hf O Hf Hf O Hf O O O Hf O O Hf O O Hf O O O Hf Hf O Hf O O O O Hf Hf O O Hf O O O O O Hf O O Hg O Lu Lu O O Lu O O Hg O Lu O Hg O O Hg O", "tags": "100110001110111100110010000011100110110001111101011010011110000111001100121121222111221122211111122121222221211212221121221121112212211221112221111111111111111111", "positions_angstrom": [[7.368, 8.185, 12.301], [8.002, 7.991, 6.023], [7.133, 3.147, 7.394], [7.89, 6.479, 9.413], [2.69, 5.395, 11.131], [8.863, 3.274, 5.486], [6.727, 7.056, 5.636], [1.797, 2.548, 8.473], [9.228, 6.845, 13.951], [3.294, 4.784, 13.712], [3.752, 8.404, 10.358], [3.029, 1.208, 6.559], [8.062, 10.556, 11.246], [4.785, 0.644, 11.686], [10.24, 2.33, 11.822], [2.692, 5.961, 12.709], [7.755, 9.486, 5.361], [6.931, 1.698, 5.137], [4.882, 8.628, 15.963], [3.375, 8.702, 11.891], [6.109, 5.636, 7.769], [7.339, 0.576, 7.497], [0.151, 2.601, 10.274], [2.779, 5.827, 8.375], [5.842, 5.8, 6.182], [6.678, 1.872, 8.264], [9.803, 2.257, 7.942], [6.895, 0.259, 5.939], [4.823, 9.18, 9.444], [1.231, 6.36, 13.293], [0.156, 6.296, 14.535], [10.271, 7.116, 8.154], [10.006, 3.238, 6.623], [9.781, 9.019, 12.526], [5.229, 7.565, 14.798], [5.298, 10.439, 5.941], [5.122, 6.038, 10.09], [7.465, 1.534, 11.31], [10.113, 4.796, 7.069], [2.876, 5.554, 6.775], [8.895, 7.682, 8.812], [7.144, 2.061, 9.808], [8.63, 2.466, 12.018], [5.33, 10.459, 10.304], [8.482, 9.038, 11.506], [0.321, 0.879, 12.188], [8.03, 8.326, 7.608], [3.945, 3.803, 9.599], [1.516, 6.285, 6.19], [1.858, 9.203, 11.756], [0.678, 9.883, 12.558], [4.183, 9.732, 8.107], [6.1, 1.476, 12.222], [0.881, 2.665, 5.974], [4.234, 6.1, 6.051], [9.113, 8.572, 10.11], [3.544, 7.323, 12.708], [3.282, 8.922, 16.234], [3.692, 5.356, 9.702], [3.01, 3.944, 6.581], [10.464, 6.344, 6.73], [6.355, 4.455, 5.367], [4.367, 0.51, 7.144], [0.804, 3.356, 12.506], [0.646, 0.148, 9.22], [6.303, 6.557, 9.09], [2.219, 2.569, 6.893], [7.271, 3.165, 5.781], [0.401, 1.624, 8.927], [5.978, 8.151, 9.041], [9.401, 7.14, 5.724], [5.075, 1.674, 8.047], [0.092, 4.227, 19.404], [8.748, 9.602, 23.064], [7.064, 4.191, 19.461], [6.981, 6.854, 19.601], [5.247, 8.138, 21.671], [8.86, 5.206, 19.241], [1.748, 0.361, 21.484], [1.748, 2.886, 21.673], [6.998, 0.395, 23.44], [7.302, 8.035, 17.983], [8.72, 3.983, 17.501], [0.215, 4.828, 15.157], [6.997, 7.019, 21.961], [3.496, 5.646, 23.432], [7.813, 8.072, 15.769], [8.635, 0.247, 19.388], [1.748, 9.603, 23.066], [3.499, 8.454, 23.492], [8.746, 0.355, 21.481], [5.209, 0.518, 19.364], [7.022, 1.581, 19.844], [3.518, 6.827, 19.804], [3.716, 9.664, 19.213], [5.754, 9.944, 16.032], [0.024, 7.741, 17.795], [3.498, 0.396, 23.436], [1.748, 8.136, 21.674], [-0.036, 1.056, 19.833], [5.248, 5.612, 21.479], [9.511, 8.926, 14.762], [3.497, 1.771, 21.965], [8.747, 2.881, 21.676], [5.248, 4.355, 23.061], [6.994, 3.205, 23.491], [3.496, 7.022, 21.963], [9.017, 1.255, 15.8], [6.996, 8.453, 23.488], [3.192, 8.054, 18.207], [1.836, 1.266, 17.666], [-0.001, 3.202, 23.491], [3.512, 1.584, 11.601], [5.248, 9.604, 23.064], [8.749, 8.132, 21.673], [-0.005, 5.644, 23.441], [7.066, 7.207, 14.059], [5.184, 7.724, 17.415], [8.751, 5.605, 21.48], [1.858, 0.392, 19.364], [1.742, 5.61, 21.482], [3.498, 3.205, 23.49], [8.449, 0.037, 14.409], [7.03, 2.849, 17.917], [-0.003, 7.016, 21.966], [9.064, 8.958, 18.608], [1.676, 5.341, 19.429], [0.299, 1.859, 15.228], [-0.002, 8.452, 23.492], [6.997, 5.646, 23.432], [5.739, 4.56, 17.155], [1.747, 4.354, 23.064], [6.996, 1.768, 21.966], [3.342, 4.355, 18.882], [3.47, 1.581, 19.914], [-0.002, 1.767, 21.965], [5.247, 2.888, 21.67], [10.117, 9.953, 16.376], [1.773, 6.572, 17.802], [0.022, 6.815, 19.746], [5.25, 0.362, 21.484], [8.748, 4.353, 23.064], [-0.005, 0.393, 23.436], [8.448, 1.294, 17.741], [5.306, 1.465, 15.262], [6.712, 9.669, 18.993], [5.277, 5.382, 19.251], [2.386, 2.993, 10.643], [4.339, 9.826, 12.584], [5.291, 1.772, 17.832], [1.549, 3.332, 14.468], [7.258, 2.378, 15.739], [1.42, 9.134, 18.342], [4.729, 4.852, 15.331], [0.961, 9.705, 14.126], [1.724, 0.14, 15.923], [8.821, 6.575, 17.718], [8.135, 4.72, 15.654], [3.153, 1.974, 15.276], [0.344, 7.45, 15.713], [3.212, 2.959, 17.322], [6.807, 5.288, 14.169]]}, "run_times": ["melt and quench of 2 cells with the learned potential PET-MAD, 64 runs (162 atoms): 2,402 to 5,779 s each on 4 vCPUs (AMD EPYC, Intel Xeon).", "r²SCAN relaxation, 122 runs (162 atoms): 155 to 1,559 s each on 16 vCPUs (AMD EPYC, Intel Xeon).", "HSE06 single point, 3 runs (162 atoms): 502 to 911 s each on 16 vCPUs (AMD EPYC, Intel Xeon)."]}